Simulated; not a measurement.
{"material": "amorphous SiO₂/largely crystalline HfO₂ with an oxide layer of 75% Ge and 25% Sr", "family": "dipole layers between amorphous silica and largely crystalline hafnia", "design": {"dopant": "Ge", "codopant": "Sr", "share": 25}, "added_cations_1e14_per_cm2": {"Ge": 5.44, "Sr": 1.81}, "method": "Learned potentials made this structure. NEP89 quenched the two films, and PET-MAD relaxed them, and then, with every mass set to 25 u, melted the middle of the stack at 5000 K, held it at 3200 K for 4.5 ps, cooled it to 1400 K in 9 ps and then to 100 K, and relaxed it. r²SCAN at 500 eV (PAW, Γ point, dipole correction) then relaxed it for up to 12 steps, towards 0.12 eV/Å. Atoms tagged 0 stayed where the potentials put them, and those tagged 2 moved as one body. The undoped stacks' and crystalline oxides' values were calculated beforehand in the DFT code, with the same PAW files. A threshold shift is the vacuum step of a blank, which is the same stack with a layer of HfO₂, less this stack's.", "check_against_measurements": "This method missed its check: for six elements, differences between mean shifts were 0.32 V off, where 0.25 was allowed and predicting no change gives 0.44. That supports a large change's direction, and not its size. The other quantities are unchecked. No measured shift was compared for Ge. Measured with Sr alone, in other stacks: the most negative of five caps of unknown dose (Kirsch et al., Applied Physics Letters, 2008), whose shifts were 0.25 to 0.6 V in size (Sivasubramani et al., VLSI Symposium 2007).", "limits": "There is no silicon channel, gate metal or fixed charge, and the layer was put at the interface by hand. The potentials have no explicit long-range electrostatics. PET-MAD's energies favour large dipoles more than r²SCAN's do, so it probably exaggerates differences between layers. The slab's free faces can set its gap. The melt's height is fixed by an assumed volume for each oxide, which the added thickness mostly repeats.", "note": "This is one small glass. Its step scatters from glass to glass by 0.6 to 1.2 V, depending on the layer, so only the mean of many is a prediction. A state's shares are as the DFT code divides it among the atoms, and another division would give other shares.", "zero_of_the_shifts": "The blank only adds HfO₂ to HfO₂, which should shift nothing, yet its vacuum step lies 0.26 ± 0.05 V from that of the stack with no layer, for an unknown cause. So the zero of these shifts is unsure by about that much, and those from the blank were mostly more negative than the measured ones.", "threshold_shift_of_all_cells_V": {"mean": -0.5, "standard_error": 0.07, "cells": 128, "mean_from_the_stack_with_no_layer": -0.235}, "r2SCAN": {"vacuum_step_hafnia_less_silica_eV": -1.163, "slab_gap_eV": 3.52, "highest_filled_state_shares": {"Si": 0.03, "O": 0.94, "Hf": 0.01, "Sr": 0.02, "Ge": 0.0}, "lowest_empty_state_shares": {"Si": 0.01, "O": 0.59, "Hf": 0.16, "Sr": 0.01, "Ge": 0.23}, "threshold_shift_V": -0.233, "largest_force_left_eV_per_angstrom": 0.118, "dopants": {"Ge": {"effective_coordination_number": 4.04, "oxygen_bond_angstrom": 1.769, "share_of_its_oxygens_on_Si": 0.1, "share_of_its_oxygens_on_Hf": 0.81}, "Sr": {"effective_coordination_number": 5.15, "oxygen_bond_angstrom": 2.492, "share_of_its_oxygens_on_Si": 0.58, "share_of_its_oxygens_on_Hf": 0.5}}, "Si_O_Si_bridges": 44, "oxygens_on_one_Si": 8, "O_O_bonds": 0}, "structure_from_the_learned_potentials": {"cell_angstrom": [10.5, 10.5, 29.0], "elements": "Si O O Si O O O O O O O O O O Si O O O O Si O Si O Si O O O Si O O Si O Si Si O O O O O Si O O Si Si Si Si Si O O O O O O Si Si O O O Si Si Si Si O O O O O O Si Si O O O O Hf O O Hf Hf O O Hf O O O O O Hf Hf O O Hf Hf O O Hf O O O O O Hf O O O Hf Hf Hf O O Hf O O O Hf O O O O O O O O Hf O Hf Hf Hf Hf O O O O O O O O Hf Hf Hf Hf O O O Sr Ge O Ge O O O O Ge O O Ge O O O O Sr Ge O O O Ge", "tags": "1001111100110100100000001010110110011001000101000001100100111100111110012212212222211111122211212111212122211212122211221122112121112212122211111111111111111111111111", "positions_angstrom": [[5.398, 4.867, 9.802], [6.033, 1.217, 6.262], [3.886, 8.082, 8.578], [3.181, 5.609, 11.794], [5.516, 1.107, 11.85], [0.995, 9.229, 14.548], [10.43, 0.935, 8.847], [8.706, 4.45, 11.815], [4.447, 2.524, 7.988], [1.002, 2.716, 5.225], [3.11, 4.159, 12.63], [1.628, 6.01, 11.545], [8.086, 0.843, 7.947], [1.439, 7.792, 9.651], [3.244, 1.565, 8.518], [6.092, 9.52, 7.794], [3.923, 5.278, 10.373], [9.304, 9.105, 7.996], [6.905, 5.936, 5.99], [1.547, 9.244, 5.829], [5.449, 5.414, 8.241], [9.769, 4.477, 8.457], [0.288, 3.91, 7.357], [2.596, 6.413, 5.952], [6.035, 7.076, 16.011], [10.462, 9.365, 5.549], [8.881, 9.972, 10.37], [6.982, 0.121, 6.964], [3.973, 6.628, 12.72], [5.638, 3.247, 10.114], [2.14, 1.703, 5.84], [10.158, 7.832, 11.336], [7.158, 5.063, 12.14], [4.805, 9.402, 8.765], [7.857, 9.764, 5.896], [8.989, 3.394, 9.316], [9.644, 9.992, 12.949], [8.753, 5.523, 7.767], [1.642, 5.239, 5.354], [6.286, 2.452, 11.419], [5.622, 3.816, 6.089], [9.032, 7.354, 5.933], [8.516, 5.862, 6.203], [9.048, 3.127, 10.919], [4.952, 2.414, 6.438], [0.769, 1.264, 10.161], [9.152, 8.893, 6.361], [4.192, 6.049, 5.932], [2.104, 0.169, 5.288], [2.278, 7.878, 5.247], [9.487, 4.816, 5.342], [2.349, 1.748, 9.918], [0.831, 10.408, 11.066], [5.515, 5.344, 6.605], [2.284, 7.912, 8.329], [5.332, 9.5, 10.291], [2.138, 6.531, 7.507], [2.01, 1.713, 7.476], [9.122, 10.465, 8.84], [10.362, 10.392, 14.369], [10.0, 9.461, 11.461], [0.596, 6.722, 10.524], [3.814, 0.082, 8.356], [1.738, 9.137, 7.432], [10.48, 5.519, 9.597], [0.049, 2.424, 11.098], [6.563, 5.583, 10.694], [7.857, 2.062, 11.16], [5.033, 9.936, 11.871], [0.465, 4.179, 5.767], [3.65, 2.209, 5.49], [5.784, 8.955, 12.942], [7.35, 10.096, 23.709], [2.103, 3.085, 23.726], [7.788, 8.288, 19.676], [2.103, 10.09, 23.714], [4.546, 6.582, 23.775], [1.55, 2.301, 15.962], [5.975, 3.085, 22.235], [9.79, 3.089, 23.772], [7.35, 3.092, 23.702], [0.73, 10.09, 22.242], [9.792, 6.592, 23.766], [4.005, 2.58, 16.896], [10.35, 3.074, 16.327], [8.724, 10.088, 19.748], [3.686, 8.396, 15.124], [5.125, 3.292, 18.477], [7.675, 4.932, 19.646], [2.102, 6.592, 23.725], [4.546, 3.08, 23.77], [0.732, 3.091, 22.251], [2.439, 4.66, 19.726], [8.741, 3.083, 19.761], [10.115, 4.84, 21.957], [5.204, 7.399, 14.129], [2.139, 8.338, 21.762], [3.944, 2.368, 14.322], [6.154, 10.117, 20.161], [0.754, 1.312, 14.366], [7.387, 8.339, 21.757], [10.422, 10.051, 18.294], [10.113, 8.341, 21.951], [1.052, 6.233, 19.734], [2.142, 4.842, 21.769], [8.645, 8.34, 23.339], [3.394, 1.332, 23.348], [7.672, 1.355, 19.651], [3.55, 2.881, 19.743], [7.388, 4.848, 21.753], [2.369, 1.244, 19.624], [4.546, 10.082, 23.773], [9.306, 4.979, 18.166], [9.792, 10.09, 23.765], [8.642, 1.34, 23.336], [7.386, 1.341, 21.751], [1.661, 4.188, 17.866], [6.363, 6.609, 19.977], [10.114, 1.343, 21.952], [4.859, 1.333, 21.951], [2.201, 4.258, 15.268], [4.032, 8.035, 18.836], [4.864, 4.836, 21.96], [3.394, 8.332, 23.348], [6.266, 3.15, 20.144], [5.148, 6.689, 17.8], [8.642, 4.84, 23.34], [7.679, 1.161, 16.293], [5.976, 10.086, 22.24], [0.993, 3.055, 20.064], [6.523, 1.672, 18.029], [8.905, 6.57, 19.953], [2.138, 1.345, 21.763], [4.862, 8.334, 21.957], [5.874, 0.421, 15.65], [7.352, 6.591, 23.719], [2.904, 0.488, 15.752], [0.733, 6.591, 22.248], [5.981, 6.586, 22.245], [3.398, 4.833, 23.353], [10.233, 3.092, 18.337], [7.565, 2.795, 15.507], [1.425, 9.286, 17.209], [3.903, 0.299, 18.805], [7.524, 5.121, 15.561], [2.325, 9.252, 15.701], [9.532, 8.177, 18.27], [1.957, 5.475, 16.649], [3.428, 6.289, 16.774], [4.176, 5.124, 18.918], [0.547, 6.467, 16.858], [7.044, 6.134, 13.312], [10.236, 6.522, 18.55], [6.317, 3.668, 12.53], [6.478, 4.826, 17.941], [4.464, 1.351, 15.717], [3.499, 10.034, 12.197], [9.13, 1.267, 17.987], [1.239, 1.482, 17.889], [6.426, 8.643, 18.161], [2.558, 1.51, 12.509], [4.989, 9.449, 18.975], [9.251, 0.012, 15.545], [5.004, 5.152, 14.798], [0.94, 10.286, 19.984], [3.786, 4.149, 14.263]]}, "structure_after_r2SCAN": {"cell_angstrom": [10.5, 10.5, 29.0], "elements": "Si O O Si O O O O O O O O O O Si O O O O Si O Si O Si O O O Si O O Si O Si Si O O O O O Si O O Si Si Si Si Si O O O O O O Si Si O O O Si Si Si Si O O O O O O Si Si O O O O Hf O O Hf Hf O O Hf O O O O O Hf Hf O O Hf Hf O O Hf O O O O O Hf O O O Hf Hf Hf O O Hf O O O Hf O O O O O O O O Hf O Hf Hf Hf Hf O O O O O O O O Hf Hf Hf Hf O O O Sr Ge O Ge O O O O Ge O O Ge O O O O Sr Ge O O O Ge", "tags": "1001111100110100100000001010110110011001000101000001100100111100111110012212212222211111122211212111212122211212122211221122112121112212122211111111111111111111111111", "positions_angstrom": [[5.404, 4.822, 9.77], [6.033, 1.217, 6.262], [3.886, 8.082, 8.578], [3.228, 5.535, 11.745], [5.512, 1.052, 11.821], [1.216, 9.111, 14.398], [10.442, 0.911, 8.839], [8.736, 4.375, 11.783], [4.447, 2.524, 7.988], [1.002, 2.716, 5.225], [3.219, 4.054, 12.515], [1.676, 5.968, 11.538], [8.086, 0.843, 7.947], [1.456, 7.77, 9.659], [3.244, 1.565, 8.518], [6.092, 9.52, 7.794], [3.926, 5.25, 10.301], [9.304, 9.105, 7.996], [6.905, 5.936, 5.99], [1.547, 9.244, 5.829], [5.449, 5.414, 8.241], [9.769, 4.477, 8.457], [0.288, 3.91, 7.357], [2.596, 6.413, 5.952], [6.299, 6.961, 15.871], [10.462, 9.365, 5.549], [8.913, 9.95, 10.374], [6.982, 0.121, 6.964], [4.078, 6.494, 12.686], [5.631, 3.199, 10.089], [2.14, 1.703, 5.84], [10.18, 7.779, 11.328], [7.202, 4.995, 12.069], [4.805, 9.402, 8.765], [7.857, 9.764, 5.896], [8.994, 3.366, 9.287], [9.731, 9.91, 12.946], [8.753, 5.523, 7.767], [1.642, 5.239, 5.354], [6.29, 2.39, 11.378], [5.622, 3.816, 6.089], [9.032, 7.354, 5.933], [8.516, 5.862, 6.203], [9.055, 3.056, 10.88], [4.952, 2.414, 6.438], [0.782, 1.228, 10.154], [9.152, 8.893, 6.361], [4.192, 6.049, 5.932], [2.104, 0.169, 5.288], [2.278, 7.878, 5.247], [9.487, 4.816, 5.342], [2.358, 1.732, 9.917], [0.874, 10.358, 11.037], [5.515, 5.344, 6.605], [2.284, 7.912, 8.329], [5.411, 9.471, 10.253], [2.138, 6.531, 7.507], [2.01, 1.713, 7.476], [9.123, 10.459, 8.841], [10.575, 10.269, 14.305], [10.043, 9.41, 11.439], [0.631, 6.682, 10.525], [3.814, 0.082, 8.356], [1.738, 9.137, 7.432], [10.497, 5.488, 9.602], [0.046, 2.37, 11.085], [6.588, 5.52, 10.644], [7.855, 1.995, 11.103], [5.124, 9.833, 11.838], [0.465, 4.179, 5.767], [3.65, 2.209, 5.49], [5.935, 8.868, 12.861], [7.697, 9.996, 23.52], [2.449, 2.985, 23.537], [8.105, 8.198, 19.489], [2.449, 9.989, 23.525], [4.892, 6.482, 23.586], [1.809, 2.219, 15.794], [6.321, 2.985, 22.046], [10.136, 2.988, 23.583], [7.696, 2.992, 23.513], [1.076, 9.99, 22.053], [10.138, 6.492, 23.577], [4.28, 2.467, 16.751], [10.627, 3.005, 16.168], [9.036, 9.998, 19.578], [3.908, 8.274, 15.02], [5.428, 3.183, 18.304], [7.99, 4.834, 19.457], [2.449, 6.492, 23.536], [4.892, 2.98, 23.581], [1.078, 2.991, 22.062], [2.753, 4.562, 19.546], [9.059, 3.006, 19.61], [10.462, 4.739, 21.768], [5.402, 7.269, 14.038], [2.485, 8.237, 21.573], [4.097, 2.279, 14.203], [6.474, 10.029, 19.968], [0.938, 1.194, 14.254], [7.733, 8.239, 21.568], [10.696, 9.978, 18.117], [10.46, 8.241, 21.762], [1.362, 6.135, 19.55], [2.488, 4.742, 21.58], [8.991, 8.24, 23.15], [3.741, 1.232, 23.158], [7.989, 1.273, 19.47], [3.867, 2.786, 19.575], [7.735, 4.747, 21.564], [2.676, 1.154, 19.431], [4.892, 9.982, 23.584], [9.607, 4.891, 17.995], [10.138, 9.99, 23.576], [8.988, 1.24, 23.147], [7.732, 1.24, 21.562], [1.955, 4.099, 17.705], [6.676, 6.516, 19.775], [10.46, 1.243, 21.763], [5.205, 1.233, 21.762], [2.438, 4.193, 15.117], [4.36, 7.965, 18.692], [5.21, 4.736, 21.771], [3.741, 8.232, 23.159], [6.587, 3.044, 19.957], [5.43, 6.584, 17.659], [8.988, 4.739, 23.15], [7.93, 1.055, 16.135], [6.323, 9.986, 22.051], [1.32, 2.954, 19.888], [6.816, 1.575, 17.851], [9.213, 6.475, 19.783], [2.485, 1.244, 21.574], [5.209, 8.233, 21.768], [6.119, 0.342, 15.471], [7.698, 6.491, 23.529], [3.134, 0.375, 15.573], [1.079, 6.49, 22.059], [6.327, 6.486, 22.056], [3.744, 4.733, 23.164], [10.533, 3.009, 18.178], [7.873, 2.664, 15.304], [1.688, 9.176, 17.067], [4.218, 0.218, 18.608], [7.812, 5.012, 15.408], [2.546, 9.142, 15.552], [9.826, 8.09, 18.105], [2.231, 5.391, 16.488], [3.692, 6.213, 16.66], [4.497, 5.015, 18.757], [0.82, 6.377, 16.684], [7.153, 6.09, 13.216], [10.541, 6.439, 18.373], [6.346, 3.615, 12.481], [6.791, 4.703, 17.753], [4.686, 1.238, 15.56], [3.584, 9.845, 12.153], [9.411, 1.21, 17.841], [1.526, 1.403, 17.711], [6.754, 8.571, 17.96], [2.718, 1.358, 12.43], [5.321, 9.379, 18.76], [9.555, -0.145, 15.563], [5.221, 5.024, 14.708], [1.25, 10.21, 19.795], [4.003, 4.061, 14.102]]}, "run_times": ["melt and quench of 2 cells with the learned potential PET-MAD, 64 runs (166 atoms): 2,012 to 7,295 s each on 4 vCPUs (AMD EPYC, Intel Xeon).", "r²SCAN relaxation, 128 runs (166 atoms): 103 to 1,021 s each on 16 vCPUs (AMD EPYC, Intel Xeon).", "HSE06 single point, 4 runs (166 atoms): 735 to 802 s each on 16 vCPUs (AMD EPYC, Intel Xeon)."]}